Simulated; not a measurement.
{"property": "capture of carriers at a defect's level", "host": "monoclinic HfO₂", "formula": "HfO2", "space_group": "P2_1/c", "defect": "S on a site of O next to Sn on a site of Hf", "symbol": "S_O–Sn_Hf", "level": "(+2/+1)", "lies_on": "site 2 of O's 2 kinds (3 Hf at a mean 2.08 Å in the crystal)", "method": "Every value is calculated by DFT, and not measured, in our plane-wave PAW DFT code. Each is under its method's name: the screened hybrid HSE06; DD-r²SCAN, which is r²SCAN with a share of 1/ε∞ = 0.22 of unscreened exact exchange; the middle-range hybrid HISS; or plain r²SCAN, whose gap is too narrow. The cell has 144 sites, on r²SCAN's lattice, with one mean-value k-point and smooth cutoffs centred on 510 eV (HSE06 and HISS) and 540 eV (DD-r²SCAN and r²SCAN). Each charge's start came from a search of many sites, shapes and spins in r²SCAN and HSE06, on an earlier build. HSE06 relaxed those starts. To find two states that a downhill path joins, one charge's structure is then given the other charge and relaxed. Each method relaxed both states at those spins, and followed each along the line through the minima, with closed shells kept unpolarised. Lower electronic states were searched for at both minima's structures, and not at the other points. The points take a looser SCF tolerance than the default, which moved a test's energy by under 0.2 meV. Where the carrier leaves its orbital on the defect, the difference of the two curves is extended as a straight line. Levels have Kumagai and Oba's correction (Phys. Rev. B 89, 195205), and count from that method's own band edges. The ions beyond the cell are added, as a second vibration that a point charge displaces, to the relaxation energies, Huang–Rhys factors, light, barriers and cross-sections. Cross-sections follow Alkauskas, Yan and Van de Walle (Phys. Rev. B 90, 075202), on each method's anharmonic curves. All take HSE06's electron–phonon coupling with the bands within 26 meV of the edge, uncorrected for the cell's charge, and a point charge's Sommerfeld factor at HSE06's harmonic mean mass. That analysis is by our own code. There is no spin–orbit coupling, dispersion term, vibrational entropy or narrowing of the gap by vibrations.", "lab_check": {"result": "This kind missed most of the marks that were set before it was compared with measurements. Only its levels passed. The figures are HSE06's, mostly for Si, Ge and GaN, and no gate oxide or silicon nitride was checked.", "levels": "Passed in HSE06 and DD-r²SCAN, and missed in the other two. 55 of 57 were found, and missed by 0.13 eV on average (10% of the gap), and by up to 0.67. DD-r²SCAN's missed by 0.13, HISS's by 0.18 and r²SCAN's by 0.28. Differences within a host missed by 0.14 eV, which is 90% of their mean size, though those over 0.2 eV had the right sign in 93% of pairs. The only three in oxides (Ga₂O₃ and ZnO) were all about 0.4 eV too shallow (34 to 71% of their depth). HSE06's gaps of GaN and AlN are 8% too narrow, and the other hybrids' 5 to 16% too wide. Oxides' gaps may be further off.", "relaxation_energies": "Missed. 20 were too large by 0.17 eV on average (53% of the measured mean), as an offset and not a factor, and the other hybrids' were larger still. In GaN about 0.07 eV of that comes from how the measured ones are defined. Changes within a host were good to 28%, and those over 0.1 eV had the right sign in 96% of pairs. Ten phonon energies were 37% too low, largely as they leave out the ions beyond the cell.", "light": "Missed. All 16 energies were too low, by 0.45 eV on average (17%; DD-r²SCAN's missed by 12% and HISS's by 11%) and by up to 1.3 in ZnO, though changes over 0.2 eV within a host all had the right sign. Ten widths in GaN were within 11% on average, but their order was unreliable.", "cross_sections": "Missed badly. 30 of 44 got a value. The 16 that release under three times their relaxation energy were off by a median factor of 10, and by up to 10⁵. The other 14 were off by a median factor of about 6,000, and by up to 10¹⁰ or more, nearly all too low, as were all 7 at attractive centres.", "barriers": "Missed. The cross-sections' own had a value for only 11, which missed by 0.02 eV on average, or as much as their size. Of the 16 classical barriers on the curves, 8 were under 0.1 eV, and the rest were 0.12 to 2.3 eV. So a high barrier or a small cross-section here doesn't show that the real capture is slow."}, "known_error": "A random sample, of 69 levels of 25 defects, was repeated in HSE06 in a cell about twice as large, at one k-point. In gaps over 2 eV the levels moved by 0.3% of the gap on average, the relaxation energies by 1.5% of their mean and the barriers by 5% of theirs. In narrower gaps those were 1.3%, 7% and 27%, the last mostly in a few cases. Cross-sections typically moved under twofold, but at worst by over 10⁵ (in Ge). By the later, fuller set of those repeats, about one in nine distances between the minima, and one in seven Huang–Rhys factors, moved by 10% or more. Searching 26 crossings in all coordinates changed their barriers by about 20% of their mean, and lowered 5 by over 0.1 eV. In a small cell, VASP's HSE06 repeated 172 sums of the two relaxation energies to 0.3% of their mean in the wider gaps, and to 0.5% in the narrower. In one more it ended in another electronic state, and was 55% higher. A barrier that rests on an extended curve is rough. Searching 61 defects again, with three times the random moves, found a lower state at 7 of their 183 stable charges (4%).", "definitions": "Q is the mass-weighted distance along the straight line from the higher charge's minimum (x = 0) to the lower's (x = 1). A charge's relaxation energy is its energy at the other's structure above its own minimum. Its phonon energy is from the cell's curvature along Q about that minimum, and its Huang–Rhys factor counts the phonons in its relaxation. A barrier on the curves is the least classical energy at which the two states meet, with the carrier at its band's edge. Tunnelling or a crossing off the line can make a real activation energy far lower, and a repulsive centre's field adds to it. Marcus's is (released − λ)²/4λ, for the mean relaxation energy λ, where the two are within twofold. A capture is inverted if it releases more than the final charge's relaxation energy. Light's energies are vertical ones, between the level and that band's edge. They're given where they lie in the gap and both charges keep the carrier on the defect, and don't show that it glows. A width is at half height, for a Gaussian. It takes one vibration along the line for all those in the cell, and so is narrower than they would give wherever soft and stiff ones both take part. A cross-section is for direct capture by many phonons alone, into one final structure, and is the coefficient over √(3kT/m), with the density-of-states mass. It leaves out capture through excited or hydrogen-like states, other vibrations, Auger capture and light, so a real one can be far larger. The carrier is taken to be in its band, though many oxides trap holes by themselves. A host's atom between the sites, with an empty site beside it, has sometimes just swung aside by about 1 Å, with its bonds whole. A small v is a vacancy.", "notes_with_values_in_HSE06_unless_they_name_another_method": ["In this host HSE06 traps a hole with no defect, about 0.11 eV from its band's edge. So a defect binds one only by as much as its level is deeper than that.", "Some of these results are doubtful; see the notes after them."], "band_gap_eV": {"HSE06": 5.72, "DD-r²SCAN": 6.58, "HISS": 6.58, "r²SCAN": 4.59}, "level_above_valence_band_eV": {"HSE06": 2.66, "DD-r²SCAN": 3.01, "HISS": 3.28, "r²SCAN": 1.71}, "distance_between_the_minima_u½Å": {"HSE06": 4.15, "DD-r²SCAN": 4.17, "HISS": 4.12, "r²SCAN": 4.37}, "longest_move_of_an_atom_Å": {"HSE06": 0.41, "DD-r²SCAN": 0.41, "HISS": 0.42, "r²SCAN": 0.43}, "part_of_each_relaxation_energy_from_ions_beyond_the_cell_eV": 0.28, "states": [{"charge": 2, "net_spin_μB": 0, "structure_in_HSE06": "One S lies between the sites, with 1 O at 1.69 Å and 3 Hf at 2.48 to 2.58 Å. One Sn lies on a 7-fold site of Hf, with 6 O at 2.02 to 2.21 Å. A 3-fold site of O is empty, 1.36 Å from the S and 2.26 Å from the Sn. Those two atoms are 3.36 Å apart.", "relaxation_energy_eV": {"HSE06": 2.36, "DD-r²SCAN": 2.46, "HISS": 2.7, "r²SCAN": 1.98}, "phonon_energy_meV": {"HSE06": 50, "DD-r²SCAN": 51, "HISS": 54, "r²SCAN": 46}, "Huang_Rhys_factor": {"HSE06": 45.0, "DD-r²SCAN": 46.0, "HISS": 48.0, "r²SCAN": 40.0}}, {"charge": 1, "net_spin_μB": 1, "structure_in_HSE06": "One S lies between the sites, with 8 O at 2.34 to 2.97 Å, 3 Hf at 2.43 to 2.72 Å and 1 Sn at 2.97 Å. One Sn lies on a 7-fold site of Hf, with 6 O at 2.02 to 2.25 Å. A 3-fold site of O is empty, 1.07 Å from the S and 2.22 Å from the Sn. Those two atoms are 2.97 Å apart. Only an atom's twelve nearest neighbours are counted, and others may be as near as the last.", "relaxation_energy_eV": {"HSE06": 2.19, "DD-r²SCAN": 2.32, "HISS": 2.38, "r²SCAN": 2.14}, "phonon_energy_meV": {"HSE06": 27, "DD-r²SCAN": 27, "HISS": 28, "r²SCAN": 25}, "Huang_Rhys_factor": {"HSE06": 74.0, "DD-r²SCAN": 78.0, "HISS": 78.0, "r²SCAN": 77.0}}], "electron_capture": {"reaction": "S_O–Sn_Hf(+2) + e⁻ → S_O–Sn_Hf(+1)", "centre": "attractive", "energy_released_eV": {"HSE06": 3.06, "DD-r²SCAN": 3.57, "HISS": 3.3, "r²SCAN": 2.87}, "barrier_rests_on_an_extended_curve_in": "HSE06, DD-r²SCAN, HISS and r²SCAN", "barrier_on_the_curves_eV": {"HSE06": "0.1 to 0.2, by where the extension begins", "DD-r²SCAN": "0.3 to 0.4, by where the extension begins", "HISS": "0.1 to 0.2, by where the extension begins", "r²SCAN": "0.1 to 0.2, by where the extension begins"}, "Marcus's_barrier_eV": {"HSE06": 0.07, "DD-r²SCAN": 0.15, "HISS": 0.06, "r²SCAN": 0.08}, "emitted_light_eV": {"HSE06": 0.87, "DD-r²SCAN": 1.25, "HISS": 0.91, "r²SCAN": 0.73}, "absorbed_light_that_frees_the_carrier_eV": {"HSE06": 5.42, "DD-r²SCAN": 6.03, "HISS": 5.99}, "no_cross_section": "The curves give none."}, "hole_capture": {"reaction": "S_O–Sn_Hf(+1) + h⁺ → S_O–Sn_Hf(+2)", "centre": "repulsive", "energy_released_eV": {"HSE06": 2.66, "DD-r²SCAN": 3.01, "HISS": 3.28, "r²SCAN": 1.71}, "barrier_on_the_curves_eV": {"HSE06": 0.02, "DD-r²SCAN": 0.06, "HISS": 0.05, "r²SCAN": 0.02}, "Marcus's_barrier_eV": {"HSE06": 0.02, "DD-r²SCAN": 0.04, "HISS": 0.05, "r²SCAN": 0.01}, "emitted_light_eV": {"HSE06": 0.3, "DD-r²SCAN": 0.55, "HISS": 0.58}, "absorbed_light_that_frees_the_carrier_eV": {"HSE06": 4.85, "DD-r²SCAN": 5.33, "HISS": 5.66, "r²SCAN": 3.86}, "doubts_on_the_cross_section": "The coupling was taken at a minimum beyond the stretch over which the curves follow one orbital, so it may be another orbital's.", "direct_multiphonon_cross_section_at_300_K_cm²": {"HSE06": 4.9e-18, "DD-r²SCAN": 1.6e-18, "HISS": 1.6e-18, "r²SCAN": 4.6e-18}, "its_range_among_the_hybrids_in_decades": 0.5, "in_HSE06": {"coupling_eV_per_u½Å": 0.0094, "coupling_taken_at": "S_O–Sn_Hf(+2)", "Sommerfeld_factor_at_300_K": 0.0014, "coefficient_at_300_K_cm³_per_s": 3.2e-11, "cross_section_cm²": {"150 K": 6e-19, "450 K": 1.2e-17}, "its_activation_energy_near_300_K_eV": 0.07}}, "agreement_between_methods": {"the_level_lies": {"in the gap's lower half": "HSE06, DD-r²SCAN, HISS and r²SCAN"}, "the_electron's_capture_is": {"inverted": "HSE06, DD-r²SCAN, HISS and r²SCAN"}, "the_hole's_capture_is": {"inverted": "HSE06, DD-r²SCAN and HISS", "not inverted": "r²SCAN"}, "range_of_λ_among_the_hybrids_as_percent_of_its_mean": 11}, "atoms_in_HSE06": {"orbital_that_takes_the_carrier": "By Löwdin's projections at x = 0.5 and one k-point, which can make like atoms differ, it has 46% on S1 (mostly p) and 26% on O1 (mostly p), and 2% on the half of the atoms that is furthest from the defect.", "bonds_and_near_distances_that_change_most_Å_from_+2_to_+1": ["S1–O1 1.688 → 2.337", "S1–Sn1 3.361 → 2.967", "Hf4–S1 3.292 → 3.458", "Hf5–S1 3.411 → 3.260", "Hf3–O1 2.242 → 2.101", "Hf3–S1 2.582 → 2.719"], "columns": "atom | place at x = 0, in Å from the defect's middle | move to x = 1, in Å | moments at x = 0 and 1, in μB | Bader charges likewise", "nearest_atoms": ["S1 | 0.12 -0.01 1.53 | -0.06 -0.05 -0.35 | 0.00 0.49 | -0.08 -0.75", "Sn1 | -0.44 -0.35 -1.77 | 0.01 0.00 0.04 | 0.00 0.02 | 2.58 2.57", "O1 | 0.00 1.16 2.74 | -0.21 0.26 0.23 | 0.00 0.26 | -1.25 -1.23", "O2 | 0.71 1.22 -2.30 | 0.01 -0.01 0.00 | 0.00 0.00 | -1.34 -1.34", "O3 | 1.29 -1.25 -1.25 | 0.03 -0.04 -0.05 | 0.00 0.03 | -1.34 -1.34", "O4 | -1.08 -1.75 -3.09 | 0.01 0.01 0.00 | 0.00 0.00 | -1.37 -1.38", "O5 | -1.77 0.86 -0.68 | -0.06 0.00 -0.02 | 0.00 0.01 | -1.39 -1.38", "O6 | -1.43 -1.77 -0.45 | -0.02 -0.04 -0.03 | 0.00 0.04 | -1.38 -1.38", "O7 | -1.57 0.75 -3.32 | 0.00 0.00 0.00 | 0.00 0.00 | -1.39 -1.39", "Hf1 | -1.00 2.11 0.93 | -0.01 -0.01 0.07 | 0.00 0.03 | 2.67 2.68", "Hf2 | 2.31 -0.78 0.55 | 0.00 -0.03 0.00 | 0.00 0.02 | 2.69 2.68", "O8 | 0.99 -2.35 1.15 | 0.07 -0.09 -0.01 | 0.00 0.03 | -1.34 -1.34", "Hf3 | -1.37 -0.39 3.60 | 0.09 0.09 -0.07 | 0.00 0.00 | 2.74 2.76", "O9 | -2.45 0.82 1.96 | -0.06 0.01 -0.02 | 0.00 0.00 | -1.40 -1.40", "Hf4 | 1.73 2.38 3.12 | -0.10 -0.04 0.01 | 0.00 0.01 | 2.77 2.77", "Hf5 | -3.06 -0.71 0.54 | 0.01 0.01 -0.01 | 0.00 0.00 | 2.78 2.78"]}, "curves_in_HSE06": {"columns": "x | Q in u½Å | the cell's energy in eV above its own minimum, of S_O–Sn_Hf(+2) | of S_O–Sn_Hf(+1). Brackets mark a point that the curve leaves out, as one charge's electrons are changing their state there or before it, and a dash one that wasn't obtained.", "points": ["-0.55 | -2.27 | 2.663 | –", "-0.43 | -1.79 | 1.450 | –", "-0.31 | -1.27 | 0.634 | –", "-0.20 | -0.84 | 0.245 | (2.567)", "0.00 | 0.00 | 0.000 | (1.906)", "0.25 | 1.04 | 0.240 | 1.078", "0.50 | 2.08 | 0.774 | 0.453", "0.75 | 3.12 | 1.418 | 0.104", "1.00 | 4.15 | 2.076 | 0.000", "1.28 | 5.33 | 2.786 | 0.110", "1.68 | 6.96 | (3.685) | 0.562", "2.10 | 8.71 | (4.644) | 1.424", "2.48 | 10.30 | – | 2.662"]}, "host_crystal": {"primitive_cell_Å": ["5.1136 0.0000 -0.0068", "0.0000 5.1816 0.0000", "-0.8647 0.0000 5.2237"], "supercell_matrix": [[-1, 2, -1], [1, 2, 1], [2, -1, -1]], "nearest_image_Å": 12.4, "means_over_directions_in_r²SCAN": {"optical_permittivity": 4.55, "static_permittivity": 17.6, "mean_longitudinal_optical_phonon_meV": 83}, "masses_of_one_band_and_valley_in_HSE06": {"electron": {"density_of_states": 1.6, "harmonic_mean": 1.3}, "hole": {"density_of_states": 3.1, "harmonic_mean": 2.7}}}, "notes_on_the_results": {"notes_with_values_in_HSE06_unless_they_name_another_method": ["In S_O–Sn_Hf(+2), S has left its site.", "At the other charge's structure S_O–Sn_Hf(+2) has a lower electronic state than the one whose values are given: by 0.06 eV in DD-r²SCAN (net spin 0 μB).", "This S_O–Sn_Hf(+1) lies 0.26 eV above the lowest that was found at that charge, and so is metastable. The level between the two charges' lowest states is at 2.40 eV from the valence band's edge.", "In S_O–Sn_Hf(+1), S has left its site.", "S_O–Sn_Hf(+1) is never the lowest charge (a negative U), by at least 0.59 eV: +2 and 0 are equal at 1.81 eV from the valence band's edge.", "In HSE06, DD-r²SCAN and HISS the range of the electron's barrier includes an extension from a point at which two orbitals seem to mix, which tends to be too high.", "In HSE06, DD-r²SCAN, HISS and r²SCAN the carrier changes its orbital on the defect between the minima. The curves keep to one orbital, so barriers beyond that change are less sure."]}, "run_times": ["HSE06 relaxation and search for lower electronic states in our DFT code, 4 runs (144 atoms): 29 to 42 s each on one H100.", "HSE06 in our DFT code: both charges' relaxations, the points of both curves, and the searches for lower electronic states (144 atoms): 263 s on one H100.", "HSE06 relaxation of the perfect supercell, and band edges in the primitive cell, in our DFT code (144 atoms): 19 s on one H200.", "HSE06 electron–phonon couplings with the band edges in our DFT code (144 atoms): 158 s on one H100.", "DD-r²SCAN in our DFT code: both charges' relaxations, the points of both curves, and the searches for lower electronic states (144 atoms): 325 s on one H100.", "DD-r²SCAN relaxation of the perfect supercell, and band edges in the primitive cell, in our DFT code (144 atoms): 17 s on one H200.", "HISS in our DFT code: both charges' relaxations, the points of both curves, and the searches for lower electronic states (144 atoms): 335 s on one H100.", "HISS relaxation of the perfect supercell, and band edges in the primitive cell, in our DFT code (144 atoms): 49 s on one H200.", "r²SCAN in our DFT code: both charges' relaxations, the points of both curves, and the searches for lower electronic states (144 atoms): 1,415 s on 32 vCPUs (AMD EPYC 9755).", "r²SCAN relaxation of the perfect supercell, and band edges in the primitive cell, in our DFT code (144 atoms): 20 s on 32 vCPUs (AMD EPYC)."]}